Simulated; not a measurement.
{"formula": "MgAl2O4", "space_group": "Pnma", "property": "point defect", "of": {"defect": "interstitial H"}, "method": {"name": "DD-RSH-CAM supercell at one k-point, with the atoms held where r²SCAN left them after a search in PBEsol, and corrected for its size", "program": "VASP 6.6.1, with our DFT code for the band gap and the permittivities, and pydefect 0.10.1 for the correction", "known_error": "Hydrogen's levels were 0.13 eV from measured ones on average in eight semiconductors, though in wide gaps it came out deep where a shallow state is also seen."}, "notes": ["Charges from +1 to −1 were calculated, in a supercell of 112 atoms whose images lie 10.3 Å apart. There, at one mean-value k-point, away from Γ, VASP relaxed eleven defect structures with PBEsol, and then, with r²SCAN, the best at each charge that the defect held. A relaxation stops, often at its first step in the second functional, once it is predicted to gain under 4 meV more in the first or 8 meV in the second, and that gain is counted. One that runs out of steps may have up to 50 meV left. The size correction (after Kumagai and Oba) uses a static permittivity of 12 to 20 by axis.", "Only its likeliest places were calculated, so a lower one may have been missed. Only the nearest neighbours are listed, so longer bonds may be left out.", "In our tests on nine oxides of Zn, Cd or main-group metals, DD-RSH-CAM's gap was always wider than the measured one, by 0.7 eV on average. So this gap may be too wide, and levels may lie nearer one edge or both than is given.", "The remaining notes are on the crystal's structure and ground state.", "The measured crystal that matches it was made under high pressure, and may be only metastable at normal pressure.", "A real form can lie above another if it is made at high pressure or temperature. DFT can also misrank two forms, as r²SCAN puts rutile above anatase, and hcp Co above bcc.", "The gap in r²SCAN is typically 20 to 30% too narrow, by our tests."], "values": {"host_band_gap_eV": 9.07, "stable_charges": [1, -1], "transition_levels": [{"charges": "+1/-1", "above_valence_band_eV": 5.94, "below_conduction_band_eV": 3.13}]}, "structure": {"cell": {"a": 8.661, "b": 2.784, "c": 9.932}, "sites": [["Mg", "4c", 0.2451, 0.25, 0.1524], ["Al", "4c", 0.0585, 0.25, 0.3834], ["Al", "4c", 0.0868, 0.25, 0.8967], ["O", "4c", 0.0883, 0.25, 0.5706], ["O", "4c", 0.2992, 0.25, 0.8315], ["O", "4c", 0.3799, 0.25, 0.5292], ["O", "4c", 0.4638, 0.25, 0.2838]], "relaxed_in": "r²SCAN", "starting_structure": "a measured one from the Crystallography Open Database"}, "ground_state": {"method": "r²SCAN", "program": "our DFT code", "energy_above_hull_meV_per_atom": 90, "magnetic_order": "none"}, "notes_on_the_results": {"notes": ["VASP then ran DD-RSH-CAM on three of the defect's structures and on the perfect cell, with the atoms held. Those are the states that were stable in r²SCAN or might become so, and the hybrid hasn't tested any other charge. The valence-band top is the perfect cell's highest level, moved by r²SCAN's step from its k-point to the true top, and the gap of 9.1 eV is DD-RSH-CAM's by our DFT code. DD-RSH-CAM's share of exact exchange falls from 100% at short range to 32% at long range, which is the inverse of the crystal's electronic permittivity, and is half way between at 0.3 Å.", "As the Fermi level rises through the gap, the defect's charge goes from +1 to −1. (+1/−1) lies 5.94 eV above the valence-band top and 3.13 eV below the conduction-band bottom. It takes more than one electron at once (negative U), and there the charge 0 lies 0.79 eV higher.", "Counting from the valence-band top, the study from r²SCAN's energies, in HSE06's gap of 7.1 eV, has (+1/−1) at 4.72 eV. That puts (+1/−1) 2.41 eV below HSE06's conduction-band bottom.", "At a charge of +1, it has 1 O at 1.00 Å. At a charge of −1, it has 2 Mg at 1.67 Å and 1 O at 1.92 Å, and one O atom has moved 0.8 Å away from it.", "The remaining notes are on the crystal's structure and ground state.", "The crystal lies 90 meV per atom above another structure of this formula, a measured one (COD 9005807) in space group Fd-3m."]}, "run_times": {"this_property": ["Our DFT code, r²SCAN DFPT permittivity and Born charges with their ground state (28 atoms, 40 k-points, further k-points of its own for the field's response): 14 s on 16 vCPUs (AMD EPYC).", "Our DFT code, RPA@r²SCAN dielectric matrix at one q-point with its ground state (28 atoms, 3 k-points, 999 empty bands, 150 eV screening cutoff): 22 s on 16 vCPUs (AMD EPYC).", "Our DFT code, DD-RSH-CAM single point (28 atoms, 24 k-points): 47 s on 16 vCPUs (AMD EPYC).", "Our DFT code, r²SCAN single point (28 atoms, 40 k-points): 9 s on 4 vCPUs (AMD EPYC).", "Our DFT code, HSE06 single point (28 atoms, 24 k-points): 32 s on 16 vCPUs (AMD EPYC).", "Our DFT code, r²SCAN single point with band energies (28 atoms, 108 k-points, bands at 4 k-points): 39 s on 4 vCPUs (Intel Xeon).", "Our DFT code, r²SCAN DFPT Γ-point phonons, permittivity and Born charges with their ground state (28 atoms, 40 k-points, further k-points of its own for the field's response): 45 s on 16 vCPUs (AMD EPYC).", "pydefect, finite-size charge corrections, 13 runs: 2 to 3 s each on 4 vCPUs, summing to 27 s.", "Its runs, timed or not, include those on the perfect crystal, and the semilocal search for the defect's structures."]}}